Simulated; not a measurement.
{"formula": "LaY3O6", "space_group": "C2", "property": "point defect", "of": {"defect": "Mg on La's site", "site": ["La", "2a", 0, 0, 0]}, "method": {"name": "DD-RSH-CAM supercell at one k-point, with the atoms held where r²SCAN left them after a search in PBEsol, and corrected for its size", "program": "VASP 6.6.1, with our DFT code for the band gap and the permittivities, and pydefect 0.10.1 for the correction", "known_error": "Four deep acceptors' levels were 0.4 to 1.2 eV deeper than measured."}, "notes": ["VASP then ran DD-RSH-CAM on four of the defect's structures and on the perfect cell, with the atoms held. Those are the states that were stable in r²SCAN or might become so, and the hybrid hasn't tested any other charge. The valence-band top is the perfect cell's highest level, moved by r²SCAN's step from its k-point to the true top, and the gap of 6.6 eV is DD-RSH-CAM's by our DFT code. DD-RSH-CAM's share of exact exchange falls from 100% at short range to 26% at long range, which is the inverse of the crystal's electronic permittivity, and is half way between at 0.4 Å.", "This Mg has no valence electron left to give once the defect's charge is −1, so at +1 the further holes are on the host's atoms. Only the nearest neighbours are listed, so longer bonds may be left out.", "In our tests on nine oxides of Zn, Cd or main-group metals, DD-RSH-CAM's gap was always wider than the measured one, by 0.7 eV on average. So this gap may be too wide, and levels may lie nearer one edge or both than is given.", "The remaining notes are on the crystal's structure and ground state.", "The gap in r²SCAN is typically 20 to 30% too narrow, by our tests."], "caution": "Some of these results are doubtful; see the notes after them.", "structure": {"cell": {"a": 15.293, "b": 10.789, "c": 10.785, "beta": 134.85}, "sites": [["La", "2a", 0, 0, 0], ["La", "2a", 0, 0.4939, 0], ["La", "4c", 0.03, 0.7764, 0.2831], ["Y", "2b", 0, 0.0609, 0.5], ["Y", "2b", 0, 0.5543, 0.5], ["Y", "4c", 0.0344, 0.2758, 0.7812], ["Y", "4c", 0.2415, 0.2789, 0.7386], ["Y", "4c", 0.2485, 0.5261, 0.9667], ["Y", "4c", 0.2487, 0.0262, 0.5339], ["Y", "4c", 0.2497, 0.2742, 0.249], ["O", "4c", 0.1056, 0.4049, 0.7045], ["O", "4c", 0.114, 0.1517, 0.0087], ["O", "4c", 0.1152, 0.1755, 0.4747], ["O", "4c", 0.1156, 0.9096, 0.5266], ["O", "4c", 0.1232, 0.3699, 0.2684], ["O", "4c", 0.1227, 0.6482, 0.2189], ["O", "4c", 0.123, 0.6698, 0.7568], ["O", "4c", 0.1317, 0.8761, 0.993], ["O", "4c", 0.1519, 0.1361, 0.7811], ["O", "4c", 0.1534, 0.6302, 0.5256], ["O", "4c", 0.1565, 0.4112, 0.0219], ["O", "4c", 0.1591, 0.9171, 0.2917]], "relaxed_in": "r²SCAN", "starting_structure": "a guess, made by putting other elements into another crystal's structure, and relaxing or resizing it with learned potentials"}, "values": {"host_band_gap_eV": 6.55, "stable_charges": [1, -1], "further_charges_may_be_stable": true, "transition_levels": [{"charges": "+1/-1", "above_valence_band_eV": 2.1, "below_conduction_band_eV": 4.45}]}, "ground_state": {"method": "r²SCAN", "program": "our DFT code", "energy_above_hull_meV_per_atom": 22, "magnetic_order": "none"}, "notes_on_the_results": {"notes": ["Charges from +3 to −1 were calculated, in a supercell of 80 atoms whose images lie 10.8 Å apart. There, at one mean-value k-point, away from Γ, VASP relaxed 16 defect structures with PBEsol, and then, with r²SCAN, the best at each charge that the defect held. A relaxation stops, often at its first step in the second functional, once it is predicted to gain under 4 meV more in the first or 8 meV in the second, and that gain is counted. One that runs out of steps may have up to 50 meV left. The size correction (after Kumagai and Oba) uses a static permittivity of 14.0 to 14.2 by axis. Of three sites it is on the one that is lowest at a charge of −1, by 0.04 and 0.04 eV in PBEsol. Its other charges were started only there, and on another site its levels may differ.", "As the Fermi level rises through the gap, the defect's charge goes from +1 to −1. (+1/−1) lies 2.10 eV above the valence-band top and 4.45 eV below the conduction-band bottom. It takes more than one electron at once, but there the charge 0 lies 0.01 eV higher, so near that a negative U isn't shown.", "Counting from the valence-band top, the study from r²SCAN's energies, in HSE06's gap of 5.2 eV, has (+1/0) unsettled at 0.73 eV; (0/−1) at 1.14 eV. That puts (0/−1) 4.05 eV below HSE06's conduction-band bottom. That study's energy at a charge of 0 isn't plain r²SCAN's, whose self-interaction tends to spread a carrier. The trapped hole's energy is taken from its orbital, as calculated in the same structure without that carrier.", "At a charge of −1, it has 6 O at 2.15 to 2.38 Å, where La had 6 O at 2.34 to 2.46 Å. At a charge of +1, it has 6 O at 2.02 to 2.49 Å, where La had 6 O at 2.34 to 2.46 Å, and lies 0.4 Å off the site, and 2 O atoms have moved 0.7 to 0.9 Å off their sites, and two O have formed a bond of 1.55 Å.", "At a charge of +1, DD-RSH-CAM leaves a force of 1.5 eV/Å, net of any in the perfect cell, on an atom, so that state might gain up to some tenths of an eV by relaxing. With self-interaction taken out, the study in r²SCAN traps a hole 1.14 eV from the valence-band top, at a charge of 0. Methods can differ by half an eV or more on such a carrier, even on one structure.", "Much of the conduction-band bottom lies on La, whose 4f levels r²SCAN misplaces, so the defect's levels are less sure than usual."]}, "run_times": {"this_property": ["Our DFT code, r²SCAN DFPT permittivity and Born charges with their ground state (40 atoms, 24 k-points, further k-points of its own for the field's response): 84 s on 16 vCPUs (Intel Xeon).", "Our DFT code, RPA@r²SCAN dielectric matrix at one q-point with its ground state (40 atoms, 1 k-point, 2,631 empty bands, 100 eV screening cutoff): 2.4 min on 16 vCPUs (Intel Xeon).", "Our DFT code, DD-RSH-CAM single point (40 atoms, 2×2×2 k-mesh): 5.9 min on 16 vCPUs (Intel Xeon).", "Our DFT code, DD-RSH-CAM's screened stand-in single point with band energies (40 atoms, 2×2×2 k-mesh, bands at 1 k-point): 5.3 min on 16 vCPUs (Intel Xeon).", "Our DFT code, r²SCAN single point (40 atoms, 24 k-points): 25 s on 16 vCPUs (Intel Xeon).", "Our DFT code, HSE06 single point with band energies (40 atoms, 2×2×2 k-mesh, bands at 1 k-point): 6.3 min on 16 vCPUs (Intel Xeon).", "Our DFT code, r²SCAN single point with band energies (40 atoms, 3×3×3 k-mesh, bands at 4 k-points): 33 s on 16 vCPUs (Intel Xeon).", "Our DFT code, r²SCAN DFPT Γ-point phonons, permittivity and Born charges with their ground state (40 atoms, 24 k-points, further k-points of its own for the field's response): 4.6 min on 16 vCPUs (AMD EPYC).", "pydefect, finite-size charge corrections, 26 runs: 2 to 5 s each on 4 vCPUs, summing to 72 s.", "Its runs, timed or not, include those on the perfect crystal, and the semilocal search for the defect's structures."]}}